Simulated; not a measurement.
{"formula": "KLaGeS4", "space_group": "P2_1", "property": "Seebeck coefficient against doping and temperature", "of": {"carriers": "electrons"}, "method": {"name": "Boltzmann equation at a constant relaxation time, on HSE06's bands with spin–orbit coupling, as our own script fitted them to its levels and r²SCAN's", "program": "The DFT code and BoltzTraP2 26.3.1", "known_error": "In our only tests with gaps over 1 eV in r²SCAN, on three oxides and TiCoSb, whose gaps reach 2.2 eV, it fell short of all 14 measured coefficients, typically by a third. Our checks add no k-points between the lines that a note describes, so a value can occasionally be off by several times what they show, above all where many bands cross near an edge, as in a supercell."}, "notes": ["Each mass is that of one parabolic band with as many electrons and the same conductivity or Seebeck coefficient.", "While one sign of carrier conducts, the coefficient depends on how the relaxation time changes with energy, and not on its length. The second set of values has scattering in proportion to the density of states, which in doped crystals missed measurements by more, nearly always falling short, and sometimes had the wrong sign.", "The highest power factor is sought among the dopings of 10¹⁷ to 10²¹ per cm³ that give the coefficient the carriers' own sign, and leave the Fermi level within 0.5 eV of the gap.", "Doping only moves the Fermi level in the static crystal's bands, which is crude at 10²¹ per cm³. Phonon drag and polarons are left out, and whether the crystal can be so doped or so heated isn't calculated.", "The remaining notes are on the crystal's structure and ground state.", "The gap in r²SCAN+rVV10 is typically 20 to 30% too narrow, by our tests."], "caution": "Some of these results are doubtful; see the notes after them.", "values": {"net_doping_per_cm3": [1e+18, 1e+19, 1e+20, 1e+21], "seebeck_coefficient_microvolt_per_K": {"300 K": [-551, -353, -166, -43], "600 K": [-636, -438, -245, -77], "900 K": [-682, -484, -288, -105]}, "seebeck_coefficient_with_scattering_by_density_of_states_microvolt_per_K": {"300 K": [-509, -312, -126, -27], "600 K": [-589, -391, -198, -63], "900 K": [-643, -445, -250, -89]}, "seebeck_coefficient_by_axis_microvolt_per_K": {"best conducting": {"300 K": [-559, -362, -177, -55], "600 K": [-653, -456, -262, -88], "900 K": [-697, -499, -302, -113]}, "second": {"300 K": [-536, -338, null, null], "600 K": [null, null, null, null], "900 K": [null, null, null, null]}, "third": {"300 K": [null, null, null, null], "600 K": [null, null, null, null], "900 K": [null, null, null, null]}}, "conductivity_over_relaxation_time_1e18_per_ohm_m_s": {"300 K": [0.026, 0.26, 2.5, null], "600 K": [null, null, null, null], "900 K": [null, null, null, null]}, "conductivity_over_relaxation_time_by_axis_1e18_per_ohm_m_s": {"best conducting": {"300 K": [0.05, 0.5, 4.9, 40], "600 K": [0.045, 0.45, 4.4, 36], "900 K": [0.04, 0.4, 3.9, 34]}, "second": {"300 K": [0.026, 0.26, null, null], "600 K": [null, null, null, null], "900 K": [null, null, null, null]}, "third": {"300 K": [null, null, null, null], "600 K": [null, null, null, null], "900 K": [null, null, null, null]}}, "fermi_level_above_the_conduction_band_bottom_eV": {"300 K": [-0.11, -0.04, 0.03, 0.17], "600 K": [-0.27, -0.15, -0.02, 0.17], "900 K": [-0.45, -0.27, -0.09, 0.15]}, "conductivity_mass_in_electron_masses": {"300 K": [1.1, 1.1, 1.1, null], "600 K": [null, null, null, null], "900 K": [null, null, null, null]}, "seebeck_mass_in_electron_masses": {"300 K": [1.6, 1.6, 1.5, 1.5], "600 K": [1.5, 1.5, 1.5, 1.3], "900 K": [1.4, 1.4, 1.4, 1.3]}, "highest_power_factor_over_relaxation_time_1e10_W_per_m_K2_s": {"300 K": null, "600 K": null, "900 K": null}, "doping_at_that_power_factor_per_cm3": {"300 K": null, "600 K": null, "900 K": null}, "seebeck_coefficient_at_that_power_factor_microvolt_per_K": {"300 K": null, "600 K": null, "900 K": null}, "gap_of_these_bands_eV": 3.34}, "structure": {"cell": {"a": 6.664, "b": 6.704, "c": 8.609, "beta": 107.6}, "sites": [["K", "2a", 0.2311, 0, 0.4347], ["La", "2a", 0.2674, 0.0132, 0.9451], ["Ge", "2a", 0.2837, 0.4869, 0.1884], ["S", "2a", 0.0865, 0.4844, 0.3496], ["S", "2a", 0.0912, 0.4485, 0.9292], ["S", "2a", 0.481, 0.7438, 0.7661], ["S", "2a", 0.4853, 0.7549, 0.2217]], "relaxed_in": "r²SCAN+rVV10", "starting_structure": "a calculated one from the Materials Project"}, "ground_state": {"method": "r²SCAN+rVV10", "program": "dft", "energy_above_hull_meV_per_atom": 0, "magnetic_order": "none"}, "notes_on_the_results": {"notes": ["The bands are r²SCAN's, corrected by a fit to HSE06's own levels at 48 k-points. Near the edges the fit misses a point that is left out of it by about 10 meV, on average.", "The bands have a gap of 3.34 eV, against a gap of 2.75 eV in r²SCAN with spin–orbit coupling. HSE06 places f bands only roughly, so these results would be unreliable if the narrow f bands of La lay near a band edge, which this calculation doesn't tell.", "Within 0.3 eV of their bottom, the conduction bands have minima at the zone-boundary point k = (0.5, 0, 0) (one valley). Here k is in the reciprocal axes of the conventional cell. Valleys with a barrier of under 15 meV between them count as one. Where two bands cross, the interpolation can make the crossing look like a valley.", "The sums count the calculated bands' states within 1.2 eV of the band edges, with BoltzTraP2's limit on the Fermi function's argument (fd._FD_XMAX) set to 60. For the second set, our script finds the mean squared velocity at each energy in bins of 0.005 meV, on up to eight randomly shifted k-meshes.", "BoltzTraP2 interpolated the bands from 2,339 k-points that symmetry leaves distinct, and misses further points near the edges by about 2 meV. The crystal's lattice planes lie up to 8.2 Å apart, so each k-point near a band edge was put on a line of 16 across the zone, at right angles to those planes. As a check, the sums were repeated with lines of half as many, and with a Fourier series that is smoother from one line to the next, each time with other random shifts. That changes the given tables of Seebeck coefficients and conductivities by 5% or less, with a coefficient's size taken as at least 86 μV/K and at most 500. Any that it changes by over 5%, or doesn't give, is null, as is an axis's coefficient wherever its conductivity is. So is any mass or power factor that rests on one, or itself changes by over 10%, or whose best doping isn't settled.", "The values without an axis are for grains of all orientations side by side. In so low a symmetry the axes are the conductivity's principal ones, which are found anew at each doping and temperature. It can conduct under 5% as well along the third as it does at best, so the coefficient there is of little use."]}, "run_times": {"this_property": ["r²SCAN single point (14 atoms, 24 k-points): 15 s on 4 vCPUs (AMD EPYC).", "r²SCAN single point (14 atoms, 120 k-points): 12 s on 16 vCPUs (AMD EPYC).", "r²SCAN single point with band energies, 2 runs (14 atoms, 24 k-points): 12 s (bands at 44 k-points) and 20 s (bands at 85 k-points) on 16 vCPUs (AMD EPYC).", "r²SCAN single point with band energies (14 atoms, 24 k-points, bands at 20 k-points): 21 s on 4 vCPUs (AMD EPYC).", "r²SCAN+SOC single point with band energies, 8 runs (14 atoms, 24 k-points): from 20 s (bands at 6 k-points) to 2.0 min (bands at 84 k-points) on 16 vCPUs (Intel Xeon), summing to 10 min.", "Gaussian-process model of a hybrid's correction to the bands, 4 runs: 2 to 3 s each on 4 vCPUs (AMD EPYC), summing to 10 s.", "HSE06+SOC single point with band energies, 3 runs (14 atoms, 12 k-points, light settings): from 4.3 min (bands at 18 k-points) to 7.0 min (bands at 12 k-points) on 16 vCPUs (Intel Xeon), summing to 16 min.", "r²SCAN+SOC single point with band energies, 18 runs (14 atoms, 24 k-points): from 75 s to 5.9 min (both of those: bands at 108 k-points) on 16 vCPUs (Intel Xeon), summing to 54 min.", "BoltzTraP2, band interpolation and Boltzmann transport, 3 runs (14 atoms, 26 bands): from 36 s (1,175 irreducible k-points) to 75 s (2,339 irreducible k-points) on 4 vCPUs (AMD EPYC), summing to 2.7 min.", "BoltzTraP2, band interpolation and search for valleys (14 atoms, 26 bands, 396 irreducible k-points): 4 s on 4 vCPUs (AMD EPYC).", "Together these used 22 vCPU-hours."]}}